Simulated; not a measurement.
{"formula": "La4RuIr", "space_group": "C2/c", "property": "Mössbauer parameters", "of": {"nucleus": "193Ir"}, "method": {"name": "r²SCAN", "program": "dft", "known_error": "These runs use's own PAW data, which differ from the ground state's."}, "notes": ["Spin–orbit coupling is left out, which can move the gradients at and beside Ir. In our tests it moved some heavy elements' by next to nothing, and Bi's in Bi₂Se₃ by over half.", "Where the asymmetry is near 1, the signs and Vzz's axis say little."], "caution": "The crystal's structure or ground state is in some doubt; see the notes after the results.", "structure": {"cell": {"a": 8.614, "b": 15.465, "c": 7.082, "beta": 127.27}, "sites": [["La", "8f", 0.2334, 0.1978, 0.2338], ["La", "8f", 0.2468, 0.4505, 0.2513], ["Ru", "4e", 0, 0.0983, 0.25], ["Ir", "4e", 0, 0.5859, 0.25]], "relaxed_in": "r²SCAN", "starting_structure": "a calculated one from the Alexandria database"}, "values": {"sites": {"Ir": {"isomer_shift_mm_per_s": 3.44, "quadrupole_splitting_mm_per_s": 1.39, "Vzz_1e21_V_per_m2": 8.02, "asymmetry": 0.9, "Vzz_axis": "along a"}}}, "ground_state": {"method": "r²SCAN", "program": "dft", "energy_above_hull_meV_per_atom": 28, "magnetic_order": "none"}, "notes_on_the_results": {"notes": ["The parameters are for atoms at rest. Velocities are for the γ ray of 73 keV. The splitting has the sign of eQVzz, for the ground level's tabulated quadrupole moment Q of +751 mb (Stone, IAEA, INDC(NDS)-0833, 2021).", "By Löwdin's projections in the DFT code, Ir's d orbitals hold 8.10 electrons, and dxy + dx²−y² − (dxz + dyz)/2 − dz² is +0.01, with z along the axis of Vzz. These counts move charge from anions to cations, so they compare only between sites with like neighbours, and to about 0.03 electron. A positive imbalance makes Vzz more positive, but uneven p orbitals, which aren't counted, often outweigh it.", "The isomer shift is against Ir metal, from the density at the nucleus by a straight line that is fitted to the measured shifts of 7 sites. So few sites make the known error itself unsure, and five of them are complex ions, which we calculated in salts of our own choice.", "The remaining notes are on the crystal's structure and ground state.", "Another structure of this formula, one from Alexandria in space group Cmmm, lies 9 meV per atom below the crystal."]}, "run_times": {"this_property": ["r²SCAN single point with electric field gradients (12 atoms, 540 k-points): 3.5 min on 4 vCPUs (Intel Xeon).", "r²SCAN single point with electric field gradients on a coarser k-mesh as a check (12 atoms, 245 k-points): 80 s on 4 vCPUs (Intel Xeon).", "r²SCAN single point (12 atoms, 245 k-points): 16 s on 16 vCPUs (AMD EPYC).", "Together these used 24 vCPU-minutes."]}}